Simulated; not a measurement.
{"case": "P in place of As at the interface of Pd(001) on GaAs(001)", "method": "The results below are calculated by density functional theory, and not measured. Each follows the name of its functional. The learned potential PET-MAD relaxed 64 starting structures. From its lowest, r²SCAN in our DFT code (PAW, 500 eV, Gaussian smearing of 0.1 eV) relaxed 7 to 0.02 eV/Å on a shifted 3×3 k-mesh, and gave the listed sites' values on 5×5. The slab has a dipole correction. Its two ends are held, at the distance that PET-MAD's relaxation or else the clean cell gave, unless r²SCAN's stress across it was over 0.3 GPa and so reset that. HSE06, also in our DFT code, ran on the whole cell at r²SCAN's structures. Its value is its difference from r²SCAN on 2×2, added to r²SCAN's. Taking that on 2×2 with another shift instead moves the energies and shifts that are given by up to 0.01 eV. For 3 of HSE06's sites our DFT code warned that a state with a gap or unpaired electrons might lie lower, which wasn't pursued. Band edges are the bulk crystal's in the same functional, placed in the cell by the potential at its atoms. For the lower density, only each region's lowest site, and any undistorted rival of a distorted one, were relaxed again by r²SCAN in a wider cell, with spin where they had it and values on 3×3. The meshes leave a change of under about 0.03 eV between the densities unresolved. A site has spin only where a moment is given. Nothing has spin–orbit coupling.", "check_against_measurements": "Too few measurements were found to check this method on compounds: r²SCAN missed 5 measured shifts of the barrier, all but one by hydrogen at an unknown density, by 0.06 eV (root mean square), against 0.14 eV for guessing no change. At contacts on Si and Ge the same method failed its checks of both segregation energies and shifts. No measurement tested a segregation or partition energy at a contact on a compound, which site is lowest, the barriers themselves, or any value in HSE06 or at the lower density.", "numerical_checks": "In 24 cases at contacts, r²SCAN single points in VASP came within 0.08 eV of our DFT code's for one segregation energy each and any shift, and a finer k-mesh moved those by up to 0.04 eV. A longer search found no lower site for that energy but for a form of Se in Si that only a dense sheet can take. A slab thinner by a fifth moved four dopants' energies at one contact by up to 0.07 eV from the semiconductor's interior and 0.13 eV from the metal's.", "limits": "This is one ordered interface at 0 K, with one dopant atom in each cell. It has no steps, dislocations, vacancies, clusters or second phases, which can dominate a real sample, and nothing tests whether so much of the dopant would dissolve.", "interface": "Calculated figures here are r²SCAN's, unless another method is named. Pd (fcc, space group Fm-3m, with a = 3.91 Å before straining) is laid with its (001) face on GaAs(001), and its [1 0 0] direction along the semiconductor's [1 1 0]. The semiconductor has r²SCAN's own lattice, and the contact is strained to fit it, by +2.5% both along that direction and across it. This orientation was picked because it fits a small cell, and needn't be the one in which a real film grows. The GaAs ends in a plane of 4 Ga. The next plane has 8 Pd, and the one over it 8 Pd. The bonds from the semiconductor to the contact, up to 1.2 times the sum of the covalent radii, are 16 Ga–Pd of 2.49 to 2.51 Å and 2 As–Pd of 2.73 Å. The slab has 30 Å of the semiconductor under 15 Å of the contact. The contact's far face is held on the strained crystal's sites, and is bare. The clean slab is calculated without spin, though r²SCAN would give the contact moments of up to 0.5 μB an atom, which the real metal lacks. Hydrogen closes 6 of the 8 bonds of the semiconductor's far face, and lone pairs fill the rest. The learned potential PET-MAD searched over where each crystal ends and how the two lie, with single atoms of Pd added or removed, and r²SCAN relaxed 3 of its lowest structures. The lowest that stayed abrupt was taken, with chemical potentials in the middle of their range. Short anneals with that potential then found no lower arrangement of the same atoms. The search may have missed a lower structure, and kept only abrupt ones, so any mixing or further reaction of the two crystals is left out. The structure wasn't compared with a measured one.", "definitions": "The segregation energy is that of the cell with P on the lowest site found at the interface, less that with it on the lowest found in one side's interior, both in place of As. It is negative where the dopant prefers the interface, which reaches from about 5.2 Å under the boundary to 3.6 Å over it. The boundary is the height at which GaAs, below, meets Pd. The energies in sites count from that lowest site at the interface. Every cell is neutral and has one dopant, so in an interior too the dopants form a sheet. Its carriers can pass to the other side, 1 to 2 nm away, so that reference isn't a bulk crystal's at a set Fermi level. The shift is the doped cell's barrier for electrons less the clean cell's, from the electrostatic potential at the deep atoms of each side, so that it includes any band bending in the first 1 to 2 nm. The barrier for holes changes by as much the other way. A barrier lies between the Fermi level and a band edge of bulk GaAs, and is negative where the Fermi level is in that band. It wasn't tried in place of Ga or Pd or as an interstitial, where it may lie lower.", "warnings": ["HSE06 had a coarse k-mesh here, on which other contacts' shifts were up to about 0.1 eV off."], "dopant_density_in_1e14_per_cm2": 1.56, "segregation_energy_eV": {"from the interior of GaAs": {"r2SCAN": -0.03, "HSE06": -0.03}}, "electron_barrier_shift_eV": {"r2SCAN": 0.0, "HSE06": 0.0}, "lowest_site_at_the_interface": {"relaxed_in": "r2SCAN", "place": "the second atomic layer of GaAs", "sort": "in place of As", "height_over_the_boundary_A": -2.3, "neighbours": "4 Ga at 2.36 to 2.39 Å", "replaces_atom": 101}, "barriers_eV": {"r2SCAN": {"clean": {"for electrons": 0.55, "for holes": 0.41}, "doped": {"for electrons": 0.55, "for holes": 0.41}}, "HSE06": {"clean": {"for electrons": 0.79, "for holes": 0.56}, "doped": {"for electrons": 0.79, "for holes": 0.56}}}, "at_a_lower_density_in_r2SCAN": {"dopant_density_in_1e14_per_cm2": 0.78, "segregation_energy_eV": {"from the interior of GaAs": -0.05}, "electron_barrier_shift_eV": -0.01, "neighbours_at_the_interface": "4 Ga at 2.35 to 2.38 Å"}, "sites": [{"relaxed_in": "r2SCAN", "place": "the interior of GaAs", "sort": "in place of As", "height_over_the_boundary_A": -16.4, "neighbours": "4 Ga at 2.39 Å", "replaces_atom": 38, "counts_as_the_interface": false, "energy_eV": {"r2SCAN": 0.03, "HSE06": 0.03}}, {"relaxed_in": "r2SCAN", "place": "the eighth atomic layer of GaAs", "sort": "in place of As", "height_over_the_boundary_A": -10.7, "neighbours": "4 Ga at 2.39 to 2.40 Å", "replaces_atom": 42, "counts_as_the_interface": false, "energy_eV": {"r2SCAN": 0.03}}, {"relaxed_in": "r2SCAN", "place": "the fourth atomic layer of GaAs", "sort": "in place of As", "height_over_the_boundary_A": -5.0, "neighbours": "4 Ga at 2.38 to 2.41 Å", "replaces_atom": 79, "counts_as_the_interface": true, "energy_eV": {"r2SCAN": 0.04, "HSE06": 0.04}, "electron_barrier_shift_eV": {"r2SCAN": 0.01, "HSE06": 0.01}}, {"relaxed_in": "r2SCAN", "place": "the second atomic layer of GaAs", "sort": "in place of As", "height_over_the_boundary_A": -2.3, "neighbours": "4 Ga at 2.36 to 2.39 Å", "replaces_atom": 101, "counts_as_the_interface": true, "energy_eV": {"r2SCAN": 0.0, "HSE06": 0.0}, "electron_barrier_shift_eV": {"r2SCAN": 0.0, "HSE06": 0.0}}], "change_in_an_electrons_potential_energy": {"about": "In r²SCAN, with the dopant on that lowest site: the median over the other atoms in slices of 4 Å, against the deep atoms of GaAs.", "height_over_the_boundary_A": [-30, -26, -22, -18, -14, -10, -6, -2, 2, 6, 9, 14], "eV": [0.0, 0.0, 0.0, 0.0, 0.0, 0.0, 0.0, -0.01, 0.0, 0.0, 0.0, 0.0]}, "structures": {"about": "Cartesian positions in Å, both relaxed in r²SCAN. The doped one has the lowest site at the interface, and began from PET-MAD's relaxed structure. Atoms count from 1.", "cell": [[8.0141, 0.0, 0.0], [0.0, 8.0141, 0.0], [0.0, 0.0, 60.3954]], "boundary_z": 38.11, "held_atoms": [1, 2, 8, 9, 15, 16, 22, 23, 29, 30, 31, 32, 33, 34, 123, 124, 129, 130, 135, 136, 141, 142, 147, 148, 153, 154, 159, 160, 165, 166], "clean": ["As 1.993 0.056 7.398", "Ga 4.170 4.029 9.005", "As 3.997 6.028 10.418", "Ga 6.000 1.987 11.835", "As 6.000 4.011 13.237", "Ga 8.012 0.005 14.670", "As 8.003 2.008 16.088", "As 1.992 3.876 7.787", "Ga 3.823 0.022 9.005", "As 3.997 2.021 10.418", "Ga 6.000 6.035 11.837", "As 6.000 0.005 13.268", "Ga 7.995 4.012 14.670", "As 8.003 6.015 16.088", "As 6.001 7.883 7.787", "Ga 7.829 4.029 9.005", "As 8.004 6.028 10.418", "Ga 1.993 2.028 11.837", "As 1.993 4.012 13.269", "Ga 3.988 0.005 14.670", "As 3.997 2.009 16.088", "As 6.000 4.062 7.398", "Ga 0.164 0.022 9.005", "As 8.004 2.021 10.418", "Ga 1.993 5.994 11.836", "As 1.993 0.004 13.238", "Ga 4.006 4.012 14.670", "As 3.997 6.016 16.088", "H 1.991 6.561 7.277", "H 1.995 4.652 6.500", "H 1.991 2.508 7.155", "H 6.002 6.514 7.157", "H 6.001 0.644 6.500", "H 6.000 2.554 7.277", "Ga 1.993 6.013 17.504", "As 1.993 0.005 18.920", "Ga 3.997 4.012 20.340", "As 3.995 6.015 21.758", "Ga 6.001 2.008 23.172", "As 6.001 4.011 24.589", "Ga 8.000 0.004 26.012", "As 7.997 2.008 27.430", "Ga 1.994 6.014 28.832", "As 1.994 0.004 30.244", "Ga 3.975 4.011 31.685", "Ga 1.993 2.011 17.505", "As 1.993 4.012 18.924", "Ga 3.995 0.005 20.340", "As 3.995 2.008 21.758", "Ga 6.001 6.015 23.173", "As 6.001 0.004 24.589", "Ga 7.999 4.011 26.012", "As 7.997 6.015 27.430", "Ga 1.994 2.008 28.832", "As 1.994 4.011 30.244", "Ga 3.975 0.004 31.685", "Ga 6.000 6.018 17.506", "As 6.000 0.005 18.926", "Ga 8.004 4.012 20.340", "As 8.006 6.015 21.758", "Ga 1.994 2.008 23.179", "As 1.994 4.011 24.599", "Ga 4.002 0.004 26.012", "As 4.005 2.008 27.430", "Ga 6.001 6.015 28.863", "As 6.001 0.004 30.288", "Ga 0.013 4.011 31.685", "Ga 6.000 2.006 17.506", "As 6.000 4.012 18.922", "Ga 8.006 0.005 20.340", "As 8.006 2.008 21.758", "Ga 1.994 6.015 23.179", "As 1.994 0.004 24.598", "Ga 4.002 4.011 26.012", "As 4.005 6.015 27.430", "Ga 6.001 2.008 28.863", "As 6.001 4.011 30.288", "Ga 0.013 0.004 31.685", "As 3.958 6.014 33.103", "Ga 6.001 2.007 34.446", "As 6.001 4.011 35.834", "Ga 7.901 0.003 37.393", "Pd 1.994 4.010 38.749", "Pd 0.041 4.011 40.828", "Pd 6.001 4.011 42.706", "Pd 7.985 2.007 38.900", "Pd 6.001 2.007 40.862", "Pd 3.982 2.007 42.709", "As 3.958 2.007 33.103", "Ga 6.001 6.014 34.446", "As 6.001 0.004 35.834", "Ga 7.901 4.011 37.393", "Pd 1.994 0.004 38.749", "Pd 0.041 0.004 40.828", "Pd 6.001 0.004 42.706", "Pd 7.985 6.014 38.901", "Pd 6.001 6.014 40.862", "Pd 3.982 6.014 42.709", "As 0.030 6.014 33.103", "Ga 1.994 2.007 34.602", "As 1.994 4.011 36.028", "Ga 4.101 0.003 37.393", "Pd 6.001 4.011 38.994", "Pd 3.948 4.011 40.828", "Pd 1.994 4.011 42.726", "Pd 4.018 2.007 38.900", "Pd 1.994 2.007 40.792", "Pd 0.006 2.007 42.709", "As 0.030 2.007 33.103", "Ga 1.994 6.014 34.602", "As 1.994 0.004 36.028", "Ga 4.101 4.011 37.393", "Pd 6.001 0.004 38.994", "Pd 3.948 0.004 40.828", "Pd 1.994 0.004 42.726", "Pd 4.018 6.014 38.901", "Pd 1.994 6.014 40.792", "Pd 0.006 6.014 42.709", "Pd 8.005 4.010 44.576", "Pd 6.001 4.010 46.434", "Pd 4.000 4.010 48.311", "Pd 1.995 4.010 50.174", "Pd 8.005 4.010 52.024", "Pd 6.000 4.010 53.895", "Pd 6.001 2.007 44.566", "Pd 4.003 2.007 46.442", "Pd 1.994 2.007 48.308", "Pd 8.005 2.006 50.171", "Pd 6.001 2.006 52.024", "Pd 3.997 2.006 53.895", "Pd 8.005 0.003 44.576", "Pd 6.001 0.003 46.434", "Pd 4.000 0.003 48.311", "Pd 1.995 0.003 50.174", "Pd 8.005 0.003 52.024", "Pd 6.000 0.003 53.895", "Pd 6.001 6.014 44.566", "Pd 4.003 6.014 46.442", "Pd 1.994 6.014 48.308", "Pd 8.005 6.014 50.171", "Pd 6.001 6.013 52.024", "Pd 3.997 6.013 53.895", "Pd 3.998 4.010 44.576", "Pd 1.994 4.010 46.443", "Pd 8.003 4.010 48.311", "Pd 6.002 4.010 50.176", "Pd 3.998 4.010 52.024", "Pd 1.993 4.010 53.895", "Pd 1.994 2.007 44.590", "Pd 8.000 2.007 46.442", "Pd 6.002 2.007 48.309", "Pd 3.998 2.006 50.171", "Pd 1.994 2.006 52.024", "Pd 8.004 2.006 53.895", "Pd 3.998 0.003 44.576", "Pd 1.994 0.003 46.443", "Pd 8.003 0.003 48.311", "Pd 6.002 0.003 50.176", "Pd 3.998 0.003 52.024", "Pd 1.993 0.003 53.895", "Pd 1.994 6.014 44.590", "Pd 8.000 6.014 46.442", "Pd 6.002 6.014 48.309", "Pd 3.998 6.014 50.171", "Pd 1.994 6.013 52.024", "Pd 8.004 6.013 53.895"], "doped": ["As 1.993 0.056 7.445", "Ga 4.170 4.029 9.051", "As 3.997 6.028 10.465", "Ga 6.000 1.988 11.883", "As 6.000 4.011 13.285", "Ga 8.013 0.006 14.718", "As 8.004 2.009 16.136", "As 1.992 3.876 7.833", "Ga 3.823 0.022 9.052", "As 3.997 2.021 10.465", "Ga 6.000 6.035 11.884", "As 6.000 0.005 13.316", "Ga 7.995 4.013 14.718", "As 8.004 6.016 16.136", "As 6.001 7.883 7.834", "Ga 7.829 4.029 9.052", "As 8.004 6.028 10.465", "Ga 1.993 2.028 11.884", "As 1.993 4.012 13.316", "Ga 3.988 0.006 14.718", "As 3.996 2.009 16.136", "As 6.000 4.062 7.445", "Ga 0.164 0.022 9.052", "As 8.004 2.021 10.465", "Ga 1.993 5.994 11.883", "As 1.993 0.004 13.285", "Ga 4.006 4.013 14.718", "As 3.997 6.016 16.136", "H 1.991 6.561 7.324", "H 1.995 4.652 6.547", "H 1.991 2.508 7.202", "H 6.002 6.514 7.204", "H 6.001 0.644 6.547", "H 6.000 2.554 7.324", "Ga 1.993 6.014 17.554", "As 1.993 0.006 18.971", "Ga 3.999 4.013 20.389", "As 3.998 6.016 21.808", "Ga 6.000 2.010 23.228", "As 6.000 4.013 24.648", "Ga 8.008 0.006 26.060", "As 8.010 2.008 27.480", "Ga 1.994 6.018 28.910", "As 1.994 0.006 30.335", "Ga 4.017 4.013 31.728", "Ga 1.993 2.012 17.555", "As 1.993 4.013 18.974", "Ga 3.997 0.006 20.390", "As 3.998 2.010 21.808", "Ga 6.000 6.017 23.228", "As 6.000 0.006 24.647", "Ga 8.007 4.013 26.064", "As 8.010 6.019 27.480", "Ga 1.993 2.009 28.910", "As 1.994 4.013 30.330", "Ga 4.011 0.006 31.743", "Ga 6.000 6.019 17.554", "As 6.000 0.006 18.973", "Ga 8.002 4.013 20.390", "As 8.003 6.016 21.808", "Ga 1.993 2.011 23.223", "As 1.993 4.013 24.642", "Ga 3.993 0.006 26.060", "As 3.991 2.008 27.480", "Ga 6.001 6.021 28.887", "As 6.000 0.007 30.308", "Ga -0.030 4.013 31.728", "Ga 6.000 2.007 17.553", "As 6.000 4.013 18.969", "Ga 8.004 0.006 20.390", "As 8.003 2.010 21.808", "Ga 1.993 6.016 23.223", "As 1.993 0.006 24.639", "Ga 3.994 4.013 26.064", "As 3.991 6.019 27.480", "Ga 6.001 2.006 28.887", "As 6.001 4.013 30.292", "Ga -0.024 0.006 31.742", "As 4.027 6.010 33.153", "Ga 6.001 2.021 34.633", "As 6.001 4.013 36.070", "Ga 8.089 0.006 37.405", "Pd 1.994 4.013 39.060", "Pd -0.079 4.013 40.834", "Pd 6.001 4.012 42.735", "Pd 8.026 2.022 38.896", "Pd 6.001 2.012 40.788", "Pd 4.015 2.006 42.711", "As 4.027 2.017 33.154", "Ga 6.001 6.006 34.632", "As 6.001 0.006 36.037", "Ga 8.181 4.013 37.376", "Pd 1.994 0.006 38.966", "Pd -0.055 0.006 40.823", "Pd 6.001 0.005 42.723", "Pd 8.026 6.004 38.897", "Pd 6.001 6.013 40.788", "Pd 4.015 6.019 42.711", "As -0.039 6.010 33.153", "Ga 1.993 2.062 34.516", "P 1.994 4.014 35.837", "Ga 3.913 0.006 37.405", "Pd 6.001 4.012 38.699", "Pd 4.067 4.013 40.834", "Pd 1.994 4.012 42.697", "Pd 3.976 2.022 38.896", "Pd 1.994 1.991 40.866", "Pd -0.026 2.006 42.711", "As -0.040 2.016 33.153", "Ga 1.994 5.966 34.516", "As 1.994 0.006 35.870", "Ga 3.821 4.013 37.376", "Pd 6.001 0.006 38.769", "Pd 4.043 0.006 40.822", "Pd 1.994 0.005 42.715", "Pd 3.976 6.004 38.896", "Pd 1.994 6.034 40.866", "Pd -0.026 6.019 42.711", "Pd 8.006 4.012 44.576", "Pd 6.001 4.012 46.443", "Pd 3.996 4.011 48.312", "Pd 1.994 4.010 50.178", "Pd 8.005 4.010 52.024", "Pd 6.000 4.010 53.895", "Pd 6.001 2.006 44.593", "Pd 3.993 2.009 46.444", "Pd 1.994 2.008 48.310", "Pd 8.005 2.007 50.172", "Pd 6.001 2.006 52.024", "Pd 3.997 2.006 53.895", "Pd 8.003 0.005 44.581", "Pd 6.001 0.004 46.447", "Pd 3.996 0.004 48.312", "Pd 1.994 0.003 50.177", "Pd 8.005 0.003 52.024", "Pd 6.000 0.003 53.895", "Pd 6.001 6.018 44.593", "Pd 3.993 6.014 46.444", "Pd 1.994 6.014 48.310", "Pd 8.005 6.014 50.172", "Pd 6.001 6.013 52.024", "Pd 3.997 6.013 53.895", "Pd 3.996 4.012 44.576", "Pd 1.994 4.011 46.434", "Pd 8.007 4.011 48.312", "Pd 6.001 4.010 50.174", "Pd 3.998 4.010 52.024", "Pd 1.993 4.010 53.895", "Pd 1.994 2.010 44.566", "Pd 8.010 2.009 46.444", "Pd 6.001 2.008 48.309", "Pd 3.998 2.007 50.172", "Pd 1.994 2.006 52.024", "Pd 8.004 2.006 53.895", "Pd 3.999 0.005 44.581", "Pd 1.994 0.004 46.436", "Pd 8.007 0.004 48.312", "Pd 6.001 0.003 50.174", "Pd 3.998 0.003 52.024", "Pd 1.993 0.003 53.895", "Pd 1.994 6.014 44.566", "Pd 8.010 6.014 46.444", "Pd 6.001 6.014 48.309", "Pd 3.998 6.014 50.172", "Pd 1.994 6.013 52.024", "Pd 8.004 6.013 53.895"]}, "run_times": ["r²SCAN relaxation in our DFT code, 9 runs (166 atoms): 501 to 1,297 s each on 16 vCPUs (AMD EPYC).", "search of the dopant's sites with the learned potential PET-MAD (166 atoms): 264 s on 16 vCPUs (AMD EPYC).", "r²SCAN single point in our DFT code, 10 runs (166 to 332 atoms): 333 to 700 s each on 32 vCPUs (AMD EPYC).", "HSE06 single point in our DFT code, 8 runs (166 atoms): 473 to 627 s each on 32 vCPUs (AMD EPYC).", "r²SCAN single point in our DFT code, 8 runs (166 atoms): 162 to 205 s each on 16 vCPUs (AMD EPYC).", "r²SCAN relaxation in our DFT code, 4 runs (332 atoms): 330 to 1,012 s each on 32 vCPUs (AMD EPYC).", "run in our DFT code that needed a larger machine (332 atoms): 347 s on 32 vCPUs (AMD EPYC).", "run in our DFT code that needed a larger machine (332 atoms): 248 s on 60 vCPUs (AMD EPYC).", "r²SCAN single point in our DFT code (332 atoms): 554 s on 60 vCPUs (AMD EPYC).", "r²SCAN band edges of a bulk crystal in our DFT code, 2 runs (2 atoms): 5 to 7 s each on 16 vCPUs (AMD EPYC).", "HSE06 band edges of a bulk crystal in our DFT code (2 atoms): 8 s on 16 vCPUs (AMD EPYC)."]}